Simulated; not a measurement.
{"formula": "Ca5Ge2As", "space_group": "I4/mcm", "property": "relaxed structure and formation energy", "method": {"name": "r²SCAN", "program": "dft", "known_error": "On alloys and other crystals with few anions or none in our tests, it missed measured formation enthalpies by 0.05 eV per atom and volumes by 1.5% on average. Its competing phases and elements may have used any of our builds. Put on one zero, their energies agreed within 0.13 meV per atom in nine of ten, but about one magnetic run in fifty ended in another state."}, "notes": ["A learned potential took the relaxation's first steps, and DFT finished it. No distortion of lower symmetry was looked for, except any that an order of spins or orbitals brings, so the crystal may be unstable against one.", "A label such as Ca1 counts that element's sites, in the structure's order.", "The formation energy is relative to fcc Ca, diamond Ge and black As (not its usual form).", "Our list of phases has no other structure of this formula, so none was compared.", "Its gap is called direct or indirect in the zone of the magnetic cell, which is twice as large as the crystal's primitive cell and folds its bands.", "r²SCAN can choose the wrong magnetic order, or give one to a crystal that really has none."], "structure": {"cell": {"a": 7.681, "c": 14.415}, "sites": [["Ca", "4c", 0, 0, 0], ["Ca", "16l", 0.1712, 0.6712, 0.1436], ["Ge", "8h", 0.3802, 0.8802, 0], ["As", "4a", 0, 0, 0.25]], "relaxed_in": "r²SCAN", "before_relaxation": {"source": "a calculated one from the Alexandria database", "space_group": "I4/mcm", "cell": {"a": 7.72, "c": 14.49}, "sites": [["Ca", "4c", 0, 0, 0], ["Ca", "16l", 0.1714, 0.6714, 0.1439], ["Ge", "8h", 0.3795, 0.8795, 0], ["As", "4a", 0, 0, 0.25]]}}, "values": {"formation_energy_eV_per_atom": -0.914, "energy_above_hull_meV_per_atom": 17, "cohesive_energy_eV_per_atom": 3.54, "band_gap_eV": 0.48, "gap_is_direct": true, "least_direct_gap_eV": 0.48, "density_g_per_cm3": 3.28, "volume_Å3_per_atom": 26.58, "magnetic_order": "antiferromagnetic", "kind_of_order_is_decided_in_this_method": true, "net_moment_μB_per_formula_unit": 0.0, "dimensions_of_bonding": 3, "is_polar": false, "nearest_neighbours_Å": {"Ge–Ge": 2.6, "Ca–Ge": 3.06, "Ca–As": 3.23}, "neighbours": {"Ca1": "4 Ge at 3.06 Å, 8 Ca at 3.52 Å and 2 As at 3.60 Å", "Ca2": "3 Ge at 3.07 Å, 2 As at 3.23 Å and 4 Ca (1 at 3.51, 2 at 3.52 and 1 at 3.72 Å)", "Ge": "1 Ge at 2.60 Å and 8 Ca (2 at 3.06 and 6 at 3.07 Å)", "As": "10 Ca (8 at 3.23 and 2 at 3.60 Å)"}, "lowest_mixture_of_other_formulas": [{"formula": "Ca2Ge", "space_group": "Pnma", "share_of_atoms": 0.562, "formation_energy_eV_per_atom": -0.723, "structure_is_from": "the Materials Project"}, {"formula": "Ca3As2", "space_group": "Pnma", "share_of_atoms": 0.312, "formation_energy_eV_per_atom": -1.376, "structure_is_from": "our own calculations"}, {"formula": "CaGe", "space_group": "Cmcm", "share_of_atoms": 0.125, "formation_energy_eV_per_atom": -0.757, "structure_is_from": "the Materials Project"}], "energy_above_that_mixture_meV_per_atom": 17}, "notes_on_the_results": {"notes": ["The hull is built from a list of measured and predicted phases of these elements, in the same method. Most of those were relaxed by a learned potential and then loosely by DFT, which in a few left the potential's cell as it was. Unlike the crystal, the competing phases and elements weren't searched for opposed orders of spins that no one atom holds, which could lower some of them.", "The relaxed crystal is itself among the listed phases, one from Alexandria.", "Each spin is spread over several atoms or lies between them. The spin density's absolute value adds up to 0.84 μB per formula unit, and the moments within atomic spheres, without their signs, to 0.16. The state that counts as parallel spins has a net moment of 0.97 μB per formula unit."]}, "run_times": {"relaxation_and_ground_state": ["The learned potential PET-MAD, first guess at the structure, which DFT may not use (16 atoms): 12 s on 4 vCPUs (AMD EPYC).", "r²SCAN single point, 7 runs (16 atoms): from 11 s (75 k-points, light settings) to 51 s (75 k-points, spin-polarised, light settings) on 4 vCPUs (AMD EPYC), summing to 2.9 min.", "r²SCAN single point, 4 runs (16 atoms, spin-polarised): from 15 s (200 k-points) to 21 s (75 k-points, light settings) on 16 vCPUs (AMD EPYC), summing to 70 s.", "r²SCAN relaxation, 2 runs (16 atoms, 5×5×5 k-mesh, 5 steps): 14 s and 18 s (spin-polarised) on 16 vCPUs (AMD EPYC).", "r²SCAN single point, 13 runs (spin-polarised): from 12 s (16 atoms, 32 k-points, light settings) to 3.7 min (32 atoms, 128 k-points) on 4 vCPUs (Intel Xeon), summing to 16 min.", "r²SCAN single point, 2 runs (32 atoms, 128 k-points, spin-polarised): 76 s to 3.3 min each on 16 vCPUs (Intel Xeon).", "r²SCAN single point with band energies, 2 runs (32 atoms, 128 k-points, spin-polarised): 2.5 min (bands at 32 k-points) and 2.8 min (bands at 9 k-points) on 16 vCPUs (Intel Xeon).", "Together these used 4.3 vCPU-hours."]}}